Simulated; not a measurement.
{"formula": "Ag5NiCl12", "space_group": "C2/m", "property": "Bader charges", "method": {"name": "r²SCAN+U+rVV10 (U = 2.4 eV on Ni), with Bader's analysis of the density", "program": "our DFT code", "known_error": "In our tests on over 100 crystals, our DFT code's and VASP's mean charges of an element differed by 0.01 e in the median, and by about 0.3 e at most, in perchlorates, where our DFT code's match a calculation with all the electrons."}, "notes": ["Sites are numbered by element in the order of the structure's list, and are given only where an element's atoms differ by 0.05 e or more.", "A Bader charge is not an oxidation state: in a salt it's usually smaller, and in an alloy it also counts how the atoms share the space.", "Our own script averages the atoms' charges, and gives any maximum of the density on a bond between two like atoms of a non-metal or metalloid to those atoms.", "The remaining notes are on the crystal's structure and ground state.", "r²SCAN+U+rVV10 can choose the wrong magnetic order, or give one to a crystal that really has none."], "caution": "The crystal's structure or ground state is in some doubt; see the notes after the results.", "values": {"mean_charges_e": {"Ag": 0.84, "Ni": 1.17, "Cl": -0.45}, "charges_of_unlike_sites_e": {"Cl1": -0.5, "Cl2": -0.42, "Cl3": -0.42, "Cl4": -0.46}, "mean_basin_volumes_Å3": {"Ag": 16.4, "Ni": 10.2, "Cl": 26.4}}, "structure": {"cell": {"a": 6.272, "b": 11.504, "c": 11.571, "beta": 101.67}, "sites": [["Ag", "2a", 0, 0, 0], ["Ag", "4g", 0, 0.3331, 0], ["Ag", "4h", 0, 0.1598, 0.5], ["Ni", "2d", 0, 0.5, 0.5], ["Cl", "4i", 0.2485, 0, 0.6278], ["Cl", "4i", 0.3548, 0, 0.1283], ["Cl", "8j", 0.1447, 0.1673, 0.8706], ["Cl", "8j", 0.2175, 0.348, 0.6169]], "relaxed_in": "r²SCAN+U+rVV10 (U = 2.4 eV on Ni)", "starting_structure": "a calculated one from the Alexandria database"}, "ground_state": {"method": "r²SCAN+U+rVV10", "program": "our DFT code", "energy_above_hull_meV_per_atom": 39, "magnetic_order": "ferrimagnetic"}, "notes_on_the_results": {"notes": ["The remaining notes are on the crystal's structure and ground state.", "The crystal has moments on Ag, which has no U, and in our tests on such compounds so narrow a gap in r²SCAN+U+rVV10 was typically a seventh of HSE06's."]}, "run_times": {"this_property": ["Our DFT code, r²SCAN+U+rVV10 single point with Bader charges (18 atoms, 256 k-points, spin-polarised): 3.2 min on 16 vCPUs (Intel Xeon)."]}}